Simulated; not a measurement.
{"fragment": "Ru(CH2)Cp(CO)2", "formula": "RuC8H7O2", "abbreviations": {"Cp": "cyclopentadienyl, C5H5"}, "face": "Ru(0001)", "about": "Part of a network of reactions for the thermal atomic layer deposition of Ru on itself. The slab was cut from the crystal at rev-vdW-DF2's lattice (a = 2.711, c = 4.276 Å), and is 6.4 Å thick, with its lowest 50% of atoms held. In rev-vdW-DF2's tests of this slab with Cl, CO and an adatom, a finer k-mesh than the energies' moved an energy of adsorption by up to 0.01 eV (0.5%), a wider cell (where the site was the same) by 0.01 eV (0.6%), and more held layers by 0.07 eV (3.3%), where the percentages are of those energies' mean size.", "method": "Plane-wave PAW DFT. rev-vdW-DF2 made the structures and vibrations, from starts that learned potentials proposed, and r²SCAN+rVV10, optB88-vdW and RPBE are single points on those structures. optB88-vdW is close kin to rev-vdW-DF2, so their agreement shows little, and RPBE has no dispersion, so it binds large fragments too weakly. A star marks what is adsorbed. Each fragment is alone in its cell on a clean face, where a film that grows is crowded and rough. Energies are electronic, with no zero-point energy unless they say so. The slab is Ru100, with its lowest 50 atoms held, in a cell of 1.59 nm² by 25 Å, with a dipole correction. Its k-mesh is 2×2 shifted for structures and 3×3 shifted for energies, which are extrapolated from a Gaussian smearing of 0.2 eV. Each energy had a search for lower electronic states. rev-vdW-DF2's also tested for a magnet, and the other methods have spin only where it found one. Free molecules and solids were relaxed in rev-vdW-DF2 too, in cells and meshes of their own, and each method has one cutoff for them and the slab. Atoms count as bonded within 1.22 times the sum of their covalent radii plus 0.1 Å, and hollows of different stacking aren't told apart. Wavenumbers are with the slab held still, so by the reduced mass the stretch of a bond to one of its atoms is too low, by up to about half where that atom is much the lighter.", "search": "The learned potential PET-MAD relaxed 112 starts, which were made by docking it at random sites. It then tried 96 changes to the lowest. Another learned potential relaxed 144 more starts. DFT relaxed 4 of the proposed structures.", "known_errors": ["Against 9 binding energies of H, O and small molecules on Ru, Rh and Ir, derived from measurements, the mean absolute error was 0.33 eV (29% of the mean size) in rev-vdW-DF2, 0.49 (43%) in r²SCAN+rVV10, 0.33 (29%) in optB88-vdW and 0.29 (25%) in RPBE. In rev-vdW-DF2, all of them were too strong. RPBE's error is mostly that of NH₃ and two alkanes, which it binds too weakly or not at all. In rev-vdW-DF2, 7 differences between them of over 0.2 eV (0.61 on average) were 25% off, and 100% had the right sign. So rev-vdW-DF2 missed our pass mark (0.2 eV and 25%, with differences under 50% off and 85% right in sign). Trends between faces are barely tested. No measured case had a halogen, a precursor or a large ligand, or was on Mo or a compound.", "In all 26 whole reactions that were checked against tabulated enthalpies (of metal halides, carbonyls and RuO₄), all four methods put the way from the gaseous precursor to the film too far uphill, by a mean 1.6 to 1.9 eV a molecule (47% to 57% of the mean size). Their spread doesn't show this error, and how it's shared among the steps is unknown.", "A random 75 early fragments were searched again, about three times as hard and from another seed. In rev-vdW-DF2 that found a state over 0.1 eV lower (3% of a mean formation energy) in 6 of them, by at most 0.8 eV. The larger ones among them had had about 50 to 65 starts on PET-MAD, where later ones have 112."], "first_starts_that_became_something_else_on_PET-MAD": {"RuCp(CO)2* + CH2*": 25, "Ru(CH2)Cp(CO)* + CO*": 19, "Ru(cyclo[CH(CH2)CHCHCHCH])(CO)2*": 2, "RuCp(CO)* + CH2* + CO*": 1, "others": 2}, "formation_energy_eV": {"reaction": "Ru(solid) + 8 CH4(g) + 2 H2O(g) → Ru(CH2)Cp(CO)2* + 14.5 H2(g)", "rev-vdW-DF2": 7.62, "r²SCAN+rVV10": 8.39, "optB88-vdW": 7.69, "RPBE": 10.69, "range": "3.07 eV, 36% of their mean size (0.77 eV without RPBE)", "signs": "agree"}, "in_rev-vdW-DF2": {"bonded": "Ru to 3 Ru; C to 2 Ru; H to 1 Ru; C to 3 Ru (×2); O to 1 Ru (×2)", "bonds_to_the_slab_Å": {"Ru1–Ru(s)": [2.72, 2.85, 2.87], "C2–Ru(s)": [2.07, 2.19], "H3–Ru(s)": [1.88], "C15–Ru(s)": [2.06, 2.18, 2.21], "O16–Ru(s)": [2.15], "C17–Ru(s)": [2.14, 2.14, 2.29], "O18–Ru(s)": [2.15]}, "own_bonds_Å": {"Ru1–C2": 2.22, "C2–H3": 1.17, "Ru1–C5": 2.27, "Ru1–C7": 2.27, "C5–C7": 1.43, "Ru1–C9": 2.27, "C7–C9": 1.43, "Ru1–C11": 2.25, "C9–C11": 1.42, "Ru1–C13": 2.25, "C5–C13": 1.42, "C11–C13": 1.44, "Ru1–C15": 2.07, "C15–O16": 1.27, "Ru1–C17": 2.01, "C17–O18": 1.26}, "bader_charge_e": -1.16, "bader_charges_e": {"Ru1": 0.71, "C2": -0.48, "C5": -0.08, "C7": -0.08, "C9": -0.07, "C11": -0.1, "C13": -0.09, "C15": 0.3, "O16": -1.06, "C17": 0.34, "O18": -1.06}, "work_function_eV": {"clean": 5.29, "with_it": 4.29}, "d_band_centre_of_the_bonded_atoms_when_clean_eV": -1.46, "largest_move_of_a_slab_atom_Å": 0.23, "wavenumbers_cm-1": "56 66 81 110 124 143 152 168 233 297 309 314 327 335 355 377 384 388 406 498 508 562 569 575 603 781 809 813 818 828 857 909 918 925 987 1007 1044 1053 1109 1248 1322 1339 1346 1369 1406 1407 1418 2228 2910 3136 3143 3153 3155 3165", "poses_and_their_eV_above_it_on_the_structures_mesh": [["Ru to 3 Ru; C to 2 Ru; H to 1 Ru; C to 3 Ru (×2); O to 1 Ru (×2)", 0.0], ["Ru to 3 Ru; C to 1 Ru; C to 2 Ru (×2); O to 1 Ru (×2)", 0.32]], "structure_Å": "Ru1 0.00 0.00 2.44; C2 1.20 -1.71 1.70; H3 2.31 -1.36 1.88; H4 1.09 -2.56 2.38; C5 0.99 0.94 4.26; H6 1.78 1.69 4.14; C7 -0.41 1.21 4.31; H8 -0.87 2.19 4.24; C9 -1.10 -0.03 4.43; H10 -2.18 -0.16 4.45; C11 -0.14 -1.08 4.41; H12 -0.35 -2.14 4.46; C13 1.17 -0.47 4.31; H14 2.12 -0.99 4.29; C15 0.05 1.85 1.51; O16 0.06 2.98 2.09; C17 -1.70 -0.66 1.59; O18 -2.67 -1.24 2.13; Ru(s) -0.11 -1.41 0.12; Ru(s) -1.53 0.99 0.23; Ru(s) 1.28 1.00 0.10; Ru(s) 2.57 -1.38 0.02; Ru(s) -0.15 3.40 0.00; Ru(s) -2.92 -1.40 0.00"}, "doubts": ["Some of these results are doubtful; see the notes after them."], "notes_on_the_results": {"doubts": ["In DFT 2 of its 4 starts didn't stay whole, and the lowest of those became Ru(CH2)Cp(CO)* + CO*, so this minimum may be a high and short-lived one, whose energy is no guide to how strongly the face binds it."]}, "run_times": ["a search for a fragment's poses with the learned potential PET-MAD (118 atoms): 1,512 s on 16 vCPUs (Intel Xeon).", "relaxations with a learned potential, and not DFT (118 atoms): 67 s on one shared H100.", "rev-vdW-DF2 relaxation of a slab, 5 runs (100 to 118 atoms): 82 to 2,688 s each on 16 vCPUs (AMD EPYC, Intel Xeon).", "rev-vdW-DF2 single point on a slab, with a search for lower electronic states, 3 runs (100 to 118 atoms): 47 to 792 s each on 16 vCPUs (AMD EPYC).", "r²SCAN+rVV10 single point on a slab, with a search for lower electronic states, 2 runs (100 to 118 atoms): 266 to 340 s each on 16 vCPUs (AMD EPYC).", "optB88-vdW single point on a slab, with a search for lower electronic states, 2 runs (100 to 118 atoms): 78 to 101 s each on 16 vCPUs (AMD EPYC).", "RPBE single point on a slab, with a search for lower electronic states, 2 runs (100 to 118 atoms): 54 to 484 s each on 16 vCPUs (AMD EPYC, Intel Xeon).", "rev-vdW-DF2 force constants of an adsorbate by finite differences in the DFT code, 3 runs (118 atoms): 1,157 to 4,877 s each on 16 vCPUs (AMD EPYC, Intel Xeon)."]}